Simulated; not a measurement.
{"series": "XPS shifts: added H atoms in amorphous In–Ga–Zn oxides with In:Zn = 3:1", "what_changes": "Ga's share of the cations, and the rate of cooling where the members' names differ in it", "about": "These values are gathered from the members' own records, and the series may have further members that aren't given here. A pair of members is compared in the methods that have both. The methods disagree on it if two put it in opposite orders, each by more than any stated margin, and it's otherwise too close to tell if one is within that margin. Signs are counted likewise. A percentage is null where the mean size is within the margin. Agreement between methods doesn't show that they're right.", "quantities": [{"quantity": "the mean over a film of the Ga 2p shift of a metal with a share of the trapped electrons at charge −1 (with two electrons trapped on metals), with the hole, in eV", "methods_and_checks": ["Plane-wave PAW DFT in VASP 6.6.1, with the potentials In_d, Ga_d_GW, Zn, O and H, at 450 eV, in a periodic amorphous cell of about 72 metal atoms, made self-consistent at the one k-point (¼, ¼, ¼). Each run begins with a rough one in PBEsol, which in a charged cell gives a BRMIX warning, as it starts from neutral atoms. Every run is a single point at a structure that r²SCAN relaxed in our DFT code, in a cell that a learned potential had quenched. A defect's structure is a minimum from a search about one site. It needn't be the lowest there, nor its charge the stable one. The cell has one defect for about 100 O, and a uniform background cancels any charge. Its O are matched to the perfect film's by the least movement, which also names any vacant site, and a distance from the defect is from the nearest of that site and its H. r²SCAN and LAK are meta-GGAs, and HSE06 is a screened hybrid. A shift is a core electron's binding energy, as XPS sees it, less its element's mean in the perfect cell. An initial-state shift has no hole, and is that of the depth of r²SCAN's 1s level, for the metals too. A shift with the hole comes from the cost in total energy of taking an electron from one atom's O 1s, In 3d, Ga 2p or Zn 2p shell and out of the cell, while the valence electrons relax, without spin, and the atoms and the other core electrons are held. That cost less the 1s level's depth is set against its mean over eight O, or two atoms of that metal, drawn at random from the perfect cell, and the difference is added to the initial-state shift. A defect's cell is aligned with the perfect one on the levels of the half of the atoms that lie furthest from the defect. The atoms described are any hydroxyl's O, the nearest metal to any H on metal and, where electrons are trapped, the nearby metal or pair of metals whose spheres gain most s electrons in r²SCAN. Beside an H, those must also match the metals that hold the electrons in our DFT code. If that leaves no O or no metal, the most changed one is added, which is that within 4 Å whose 1s level the defect moves most, up or down. In, Ga and Zn count as bonded to O within 2.65, 2.35 and 2.5 Å, and to H within 2.45, 2.2 and 2.25, and H to O within 1.3. An initial-state shift can have the wrong sign beside a defect: in our first 450 or so defects, r²SCAN's hole added 0.4 to 1.0 eV at a hydroxyl, and took 0.3 to 1.0 eV from a metal with trapped electrons, 0.2 ± 0.1 from a hydride's metal and 0.1 ± 0.2 from an O beside a vacancy. Beside a charged defect that was alone, with no free carriers, the shifts would be roughly 0.2 eV higher for each positive charge and lower for each negative one, which can be 100% of them, and that isn't added. The few drawn atoms leave the zero of the shifts with a hole unsure by about 0.04 eV, or 8% of a shift of 0.5 eV. In five defects' cells, a cutoff of 600 eV or four k-points moved r²SCAN's shifts by at most 0.01 eV, or 2% of their mean size. Between gases, such shifts were within about 5% of those of PySCF with all electrons, though each metal had only two or three gases. No larger cell was tried, and no second code has repeated a film. Against hydroxyls' measured O 1s shifts in eight crystalline hydroxides and oxyhydroxides, r²SCAN's were 14% (0.16 eV) off on average, mostly too small, which passes our bar of 25%. LAK's and HSE06's were 12% off. In amorphous InGaZnO₄, ZnGa₂O₄ and ZnAl₂O₄, seven separations of O 1s from a metal's line, less the same in that metal's own oxide, were 92% (0.23 eV) off in r²SCAN, which misses that bar, though the sources themselves scatter by 0.1 to 0.3 eV. The shifts of metal–metal bonds in GaSe and InSe had the right sign and were 33% too small, but are too few for a test. No shift at a vacancy or a hydride was checked. Sites with no such form, which can be most of them, give no value. Two sites that lead to one form count once, and a quantity is over those that have it in all its methods. The methods share their atoms, so they can agree on a difference that is only the sample's scatter."], "members": [{"member": "In:Ga:Zn = 3:1:1, cooled at 10 K/ps", "note": "Over 9 values, with a standard error of about 0.07. In 9, the form is of a sort that in HSE06 is almost never as stable as charge +1, except in Ga-rich films with no In. In 5, the form is shallow in r²SCAN, and may ionise in a larger cell. In 6, the form leaves a lasting rearrangement of the film. In 4, the form lies over another that a wider search found at its site.", "r²SCAN": -0.62, "LAK": -0.67, "HSE06": -0.68}, {"member": "In:Ga:Zn = 3:2:1, cooled at 10 K/ps", "note": "Over 5 values, with a standard error of about 0.18. In 4, the form is shallow in r²SCAN, and may ionise in a larger cell. In 3, the form lies over another that a wider search found at its site. In 5, the form is of a sort that in HSE06 is almost never as stable as charge +1, except in Ga-rich films with no In. In 1, the form relaxes to another structure in HSE06. In 2, the form leaves a lasting rearrangement of the film.", "r²SCAN": -0.76, "LAK": -0.82, "HSE06": -0.87}], "agreement": {"margin": 0.25, "all methods": {"on_each_member's_sign": {"agree": 2, "disagree": 0}, "on_each_pair's_order": {"agree": 0, "disagree": 0, "too_close_to_tell": 1}}, "LAK against r²SCAN": {"on_each_member's_sign": {"agree": 2, "disagree": 0}, "on_each_pair's_order": {"agree": 0, "disagree": 0, "too_close_to_tell": 1}, "mean_difference": -0.055, "mean_absolute_difference_as_percent_of_the_mean_size": 8.0, "mean_absolute_difference_in_changes_between_members_as_percent_of_their_mean_size": null}, "HSE06 against r²SCAN": {"on_each_member's_sign": {"agree": 2, "disagree": 0}, "on_each_pair's_order": {"agree": 0, "disagree": 0, "too_close_to_tell": 1}, "mean_difference": -0.085, "mean_absolute_difference_as_percent_of_the_mean_size": 12.3, "mean_absolute_difference_in_changes_between_members_as_percent_of_their_mean_size": null}}}, {"quantity": "the mean over a film of the Ga 2p shift of the most changed metal within 4 Å at charge +1, with the hole, in eV", "methods_and_checks": ["Plane-wave PAW DFT in VASP 6.6.1, with the potentials In_d, Ga_d_GW, Zn, O and H, at 450 eV, in a periodic amorphous cell of about 72 metal atoms, made self-consistent at the one k-point (¼, ¼, ¼). Each run begins with a rough one in PBEsol, which in a charged cell gives a BRMIX warning, as it starts from neutral atoms. Every run is a single point at a structure that r²SCAN relaxed in our DFT code, in a cell that a learned potential had quenched. A defect's structure is a minimum from a search about one site. It needn't be the lowest there, nor its charge the stable one. The cell has one defect for about 100 O, and a uniform background cancels any charge. Its O are matched to the perfect film's by the least movement, which also names any vacant site, and a distance from the defect is from the nearest of that site and its H. r²SCAN and LAK are meta-GGAs, and HSE06 is a screened hybrid. A shift is a core electron's binding energy, as XPS sees it, less its element's mean in the perfect cell. An initial-state shift has no hole, and is that of the depth of r²SCAN's 1s level, for the metals too. A shift with the hole comes from the cost in total energy of taking an electron from one atom's O 1s, In 3d, Ga 2p or Zn 2p shell and out of the cell, while the valence electrons relax, without spin, and the atoms and the other core electrons are held. That cost less the 1s level's depth is set against its mean over eight O, or two atoms of that metal, drawn at random from the perfect cell, and the difference is added to the initial-state shift. A defect's cell is aligned with the perfect one on the levels of the half of the atoms that lie furthest from the defect. The atoms described are any hydroxyl's O, the nearest metal to any H on metal and, where electrons are trapped, the nearby metal or pair of metals whose spheres gain most s electrons in r²SCAN. Beside an H, those must also match the metals that hold the electrons in our DFT code. If that leaves no O or no metal, the most changed one is added, which is that within 4 Å whose 1s level the defect moves most, up or down. In, Ga and Zn count as bonded to O within 2.65, 2.35 and 2.5 Å, and to H within 2.45, 2.2 and 2.25, and H to O within 1.3. An initial-state shift can have the wrong sign beside a defect: in our first 450 or so defects, r²SCAN's hole added 0.4 to 1.0 eV at a hydroxyl, and took 0.3 to 1.0 eV from a metal with trapped electrons, 0.2 ± 0.1 from a hydride's metal and 0.1 ± 0.2 from an O beside a vacancy. Beside a charged defect that was alone, with no free carriers, the shifts would be roughly 0.2 eV higher for each positive charge and lower for each negative one, which can be 100% of them, and that isn't added. The few drawn atoms leave the zero of the shifts with a hole unsure by about 0.04 eV, or 8% of a shift of 0.5 eV. In five defects' cells, a cutoff of 600 eV or four k-points moved r²SCAN's shifts by at most 0.01 eV, or 2% of their mean size. Between gases, such shifts were within about 5% of those of PySCF with all electrons, though each metal had only two or three gases. No larger cell was tried, and no second code has repeated a film. Against hydroxyls' measured O 1s shifts in eight crystalline hydroxides and oxyhydroxides, r²SCAN's were 14% (0.16 eV) off on average, mostly too small, which passes our bar of 25%. LAK's and HSE06's were 12% off. In amorphous InGaZnO₄, ZnGa₂O₄ and ZnAl₂O₄, seven separations of O 1s from a metal's line, less the same in that metal's own oxide, were 92% (0.23 eV) off in r²SCAN, which misses that bar, though the sources themselves scatter by 0.1 to 0.3 eV. The shifts of metal–metal bonds in GaSe and InSe had the right sign and were 33% too small, but are too few for a test. No shift at a vacancy or a hydride was checked. Sites with no such form, which can be most of them, give no value. Two sites that lead to one form count once, and a quantity is over those that have it in all its methods. The methods share their atoms, so they can agree on a difference that is only the sample's scatter."], "members": [{"member": "In:Ga:Zn = 3:1:1, cooled at 10 K/ps", "note": "Over 4 values, with a standard error of about 0.07. In 1, the form lies over another that a wider search found at its site."}, {"member": "In:Ga:Zn = 3:2:1, cooled at 10 K/ps", "note": "Over 16 values, with a standard error of about 0.06. In 1, the form leaves a lasting rearrangement of the film. In 1, the form lies over another that a wider search found at its site.", "r²SCAN": 0.19, "LAK": 0.2, "HSE06": 0.19}]}, {"quantity": "the mean over a film of the In 3d shift of a metal with a share of the trapped electrons at charge −1 (with two electrons trapped on metals), with the hole, in eV", "methods_and_checks": ["Plane-wave PAW DFT in VASP 6.6.1, with the potentials In_d, Ga_d_GW, Zn, O and H, at 450 eV, in a periodic amorphous cell of about 72 metal atoms, made self-consistent at the one k-point (¼, ¼, ¼). Each run begins with a rough one in PBEsol, which in a charged cell gives a BRMIX warning, as it starts from neutral atoms. Every run is a single point at a structure that r²SCAN relaxed in our DFT code, in a cell that a learned potential had quenched. A defect's structure is a minimum from a search about one site. It needn't be the lowest there, nor its charge the stable one. The cell has one defect for about 100 O, and a uniform background cancels any charge. Its O are matched to the perfect film's by the least movement, which also names any vacant site, and a distance from the defect is from the nearest of that site and its H. r²SCAN and LAK are meta-GGAs, and HSE06 is a screened hybrid. A shift is a core electron's binding energy, as XPS sees it, less its element's mean in the perfect cell. An initial-state shift has no hole, and is that of the depth of r²SCAN's 1s level, for the metals too. A shift with the hole comes from the cost in total energy of taking an electron from one atom's O 1s, In 3d, Ga 2p or Zn 2p shell and out of the cell, while the valence electrons relax, without spin, and the atoms and the other core electrons are held. That cost less the 1s level's depth is set against its mean over eight O, or two atoms of that metal, drawn at random from the perfect cell, and the difference is added to the initial-state shift. A defect's cell is aligned with the perfect one on the levels of the half of the atoms that lie furthest from the defect. The atoms described are any hydroxyl's O, the nearest metal to any H on metal and, where electrons are trapped, the nearby metal or pair of metals whose spheres gain most s electrons in r²SCAN. Beside an H, those must also match the metals that hold the electrons in our DFT code. If that leaves no O or no metal, the most changed one is added, which is that within 4 Å whose 1s level the defect moves most, up or down. In, Ga and Zn count as bonded to O within 2.65, 2.35 and 2.5 Å, and to H within 2.45, 2.2 and 2.25, and H to O within 1.3. An initial-state shift can have the wrong sign beside a defect: in our first 450 or so defects, r²SCAN's hole added 0.4 to 1.0 eV at a hydroxyl, and took 0.3 to 1.0 eV from a metal with trapped electrons, 0.2 ± 0.1 from a hydride's metal and 0.1 ± 0.2 from an O beside a vacancy. Beside a charged defect that was alone, with no free carriers, the shifts would be roughly 0.2 eV higher for each positive charge and lower for each negative one, which can be 100% of them, and that isn't added. The few drawn atoms leave the zero of the shifts with a hole unsure by about 0.04 eV, or 8% of a shift of 0.5 eV. In five defects' cells, a cutoff of 600 eV or four k-points moved r²SCAN's shifts by at most 0.01 eV, or 2% of their mean size. Between gases, such shifts were within about 5% of those of PySCF with all electrons, though each metal had only two or three gases. No larger cell was tried, and no second code has repeated a film. Against hydroxyls' measured O 1s shifts in eight crystalline hydroxides and oxyhydroxides, r²SCAN's were 14% (0.16 eV) off on average, mostly too small, which passes our bar of 25%. LAK's and HSE06's were 12% off. In amorphous InGaZnO₄, ZnGa₂O₄ and ZnAl₂O₄, seven separations of O 1s from a metal's line, less the same in that metal's own oxide, were 92% (0.23 eV) off in r²SCAN, which misses that bar, though the sources themselves scatter by 0.1 to 0.3 eV. The shifts of metal–metal bonds in GaSe and InSe had the right sign and were 33% too small, but are too few for a test. No shift at a vacancy or a hydride was checked. Sites with no such form, which can be most of them, give no value. Two sites that lead to one form count once, and a quantity is over those that have it in all its methods. The methods share their atoms, so they can agree on a difference that is only the sample's scatter."], "members": [{"member": "In:Ga:Zn = 3:1:1, cooled at 10 K/ps", "note": "Over 38 values, with a standard error of about 0.04. In 38, the form is of a sort that in HSE06 is almost never as stable as charge +1, except in Ga-rich films with no In. In 20, the form is shallow in r²SCAN, and may ionise in a larger cell. In 22, the form leaves a lasting rearrangement of the film. In 11, the form lies over another that a wider search found at its site. In 1, the form relaxes to another structure in HSE06.", "r²SCAN": -0.35, "LAK": -0.38, "HSE06": -0.42}, {"member": "In:Ga:Zn = 3:2:1, cooled at 10 K/ps", "note": "Over 45 values, with a standard error of about 0.04. In 45, the form is of a sort that in HSE06 is almost never as stable as charge +1, except in Ga-rich films with no In. In 22, the form leaves a lasting rearrangement of the film. In 28, the form is shallow in r²SCAN, and may ionise in a larger cell. In 18, the form lies over another that a wider search found at its site.", "r²SCAN": -0.36, "LAK": -0.37, "HSE06": -0.43}], "agreement": {"margin": 0.06, "all methods": {"on_each_member's_sign": {"agree": 2, "disagree": 0}, "on_each_pair's_order": {"agree": 0, "disagree": 0, "too_close_to_tell": 1}}, "LAK against r²SCAN": {"on_each_member's_sign": {"agree": 2, "disagree": 0}, "on_each_pair's_order": {"agree": 0, "disagree": 0, "too_close_to_tell": 1}, "mean_difference": -0.02, "mean_absolute_difference_as_percent_of_the_mean_size": 5.6, "mean_absolute_difference_in_changes_between_members_as_percent_of_their_mean_size": null}, "HSE06 against r²SCAN": {"on_each_member's_sign": {"agree": 2, "disagree": 0}, "on_each_pair's_order": {"agree": 0, "disagree": 0, "too_close_to_tell": 1}, "mean_difference": -0.07, "mean_absolute_difference_as_percent_of_the_mean_size": 19.7, "mean_absolute_difference_in_changes_between_members_as_percent_of_their_mean_size": null}}}, {"quantity": "the mean over a film of the In 3d shift of the most changed metal within 4 Å at charge +1, with the hole, in eV", "methods_and_checks": ["Plane-wave PAW DFT in VASP 6.6.1, with the potentials In_d, Ga_d_GW, Zn, O and H, at 450 eV, in a periodic amorphous cell of about 72 metal atoms, made self-consistent at the one k-point (¼, ¼, ¼). Each run begins with a rough one in PBEsol, which in a charged cell gives a BRMIX warning, as it starts from neutral atoms. Every run is a single point at a structure that r²SCAN relaxed in our DFT code, in a cell that a learned potential had quenched. A defect's structure is a minimum from a search about one site. It needn't be the lowest there, nor its charge the stable one. The cell has one defect for about 100 O, and a uniform background cancels any charge. Its O are matched to the perfect film's by the least movement, which also names any vacant site, and a distance from the defect is from the nearest of that site and its H. r²SCAN and LAK are meta-GGAs, and HSE06 is a screened hybrid. A shift is a core electron's binding energy, as XPS sees it, less its element's mean in the perfect cell. An initial-state shift has no hole, and is that of the depth of r²SCAN's 1s level, for the metals too. A shift with the hole comes from the cost in total energy of taking an electron from one atom's O 1s, In 3d, Ga 2p or Zn 2p shell and out of the cell, while the valence electrons relax, without spin, and the atoms and the other core electrons are held. That cost less the 1s level's depth is set against its mean over eight O, or two atoms of that metal, drawn at random from the perfect cell, and the difference is added to the initial-state shift. A defect's cell is aligned with the perfect one on the levels of the half of the atoms that lie furthest from the defect. The atoms described are any hydroxyl's O, the nearest metal to any H on metal and, where electrons are trapped, the nearby metal or pair of metals whose spheres gain most s electrons in r²SCAN. Beside an H, those must also match the metals that hold the electrons in our DFT code. If that leaves no O or no metal, the most changed one is added, which is that within 4 Å whose 1s level the defect moves most, up or down. In, Ga and Zn count as bonded to O within 2.65, 2.35 and 2.5 Å, and to H within 2.45, 2.2 and 2.25, and H to O within 1.3. An initial-state shift can have the wrong sign beside a defect: in our first 450 or so defects, r²SCAN's hole added 0.4 to 1.0 eV at a hydroxyl, and took 0.3 to 1.0 eV from a metal with trapped electrons, 0.2 ± 0.1 from a hydride's metal and 0.1 ± 0.2 from an O beside a vacancy. Beside a charged defect that was alone, with no free carriers, the shifts would be roughly 0.2 eV higher for each positive charge and lower for each negative one, which can be 100% of them, and that isn't added. The few drawn atoms leave the zero of the shifts with a hole unsure by about 0.04 eV, or 8% of a shift of 0.5 eV. In five defects' cells, a cutoff of 600 eV or four k-points moved r²SCAN's shifts by at most 0.01 eV, or 2% of their mean size. Between gases, such shifts were within about 5% of those of PySCF with all electrons, though each metal had only two or three gases. No larger cell was tried, and no second code has repeated a film. Against hydroxyls' measured O 1s shifts in eight crystalline hydroxides and oxyhydroxides, r²SCAN's were 14% (0.16 eV) off on average, mostly too small, which passes our bar of 25%. LAK's and HSE06's were 12% off. In amorphous InGaZnO₄, ZnGa₂O₄ and ZnAl₂O₄, seven separations of O 1s from a metal's line, less the same in that metal's own oxide, were 92% (0.23 eV) off in r²SCAN, which misses that bar, though the sources themselves scatter by 0.1 to 0.3 eV. The shifts of metal–metal bonds in GaSe and InSe had the right sign and were 33% too small, but are too few for a test. No shift at a vacancy or a hydride was checked. Sites with no such form, which can be most of them, give no value. Two sites that lead to one form count once, and a quantity is over those that have it in all its methods. The methods share their atoms, so they can agree on a difference that is only the sample's scatter."], "members": [{"member": "In:Ga:Zn = 3:1:1, cooled at 10 K/ps", "note": "Over 22 values, with a standard error of about 0.06. In 4, the form leaves a lasting rearrangement of the film. In 1, the form lies over another that a wider search found at its site. In 1, the form relaxes to another structure in HSE06.", "r²SCAN": 0.22, "LAK": 0.23, "HSE06": 0.23}, {"member": "In:Ga:Zn = 3:2:1, cooled at 10 K/ps", "note": "Over 12 values, with a standard error of about 0.08. In 2, the form leaves a lasting rearrangement of the film.", "r²SCAN": 0.22, "LAK": 0.23, "HSE06": 0.23}], "agreement": {"all methods": {"on_each_member's_sign": {"agree": 2, "disagree": 0}, "on_each_pair's_order": {"agree": 0, "disagree": 0, "too_close_to_tell": 1}}, "LAK against r²SCAN": {"on_each_member's_sign": {"agree": 2, "disagree": 0}, "on_each_pair's_order": {"agree": 0, "disagree": 0, "too_close_to_tell": 1}, "mean_difference": 0.01, "mean_absolute_difference_as_percent_of_the_mean_size": 4.5, "mean_absolute_difference_in_changes_between_members_as_percent_of_their_mean_size": null}, "HSE06 against r²SCAN": {"on_each_member's_sign": {"agree": 2, "disagree": 0}, "on_each_pair's_order": {"agree": 0, "disagree": 0, "too_close_to_tell": 1}, "mean_difference": 0.01, "mean_absolute_difference_as_percent_of_the_mean_size": 4.5, "mean_absolute_difference_in_changes_between_members_as_percent_of_their_mean_size": null}}}, {"quantity": "the mean over a film of the In 3d shift of the nearest metal to an H on metal at charge −1, with the hole, in eV", "methods_and_checks": ["Plane-wave PAW DFT in VASP 6.6.1, with the potentials In_d, Ga_d_GW, Zn, O and H, at 450 eV, in a periodic amorphous cell of about 72 metal atoms, made self-consistent at the one k-point (¼, ¼, ¼). Each run begins with a rough one in PBEsol, which in a charged cell gives a BRMIX warning, as it starts from neutral atoms. Every run is a single point at a structure that r²SCAN relaxed in our DFT code, in a cell that a learned potential had quenched. A defect's structure is a minimum from a search about one site. It needn't be the lowest there, nor its charge the stable one. The cell has one defect for about 100 O, and a uniform background cancels any charge. Its O are matched to the perfect film's by the least movement, which also names any vacant site, and a distance from the defect is from the nearest of that site and its H. r²SCAN and LAK are meta-GGAs, and HSE06 is a screened hybrid. A shift is a core electron's binding energy, as XPS sees it, less its element's mean in the perfect cell. An initial-state shift has no hole, and is that of the depth of r²SCAN's 1s level, for the metals too. A shift with the hole comes from the cost in total energy of taking an electron from one atom's O 1s, In 3d, Ga 2p or Zn 2p shell and out of the cell, while the valence electrons relax, without spin, and the atoms and the other core electrons are held. That cost less the 1s level's depth is set against its mean over eight O, or two atoms of that metal, drawn at random from the perfect cell, and the difference is added to the initial-state shift. A defect's cell is aligned with the perfect one on the levels of the half of the atoms that lie furthest from the defect. The atoms described are any hydroxyl's O, the nearest metal to any H on metal and, where electrons are trapped, the nearby metal or pair of metals whose spheres gain most s electrons in r²SCAN. Beside an H, those must also match the metals that hold the electrons in our DFT code. If that leaves no O or no metal, the most changed one is added, which is that within 4 Å whose 1s level the defect moves most, up or down. In, Ga and Zn count as bonded to O within 2.65, 2.35 and 2.5 Å, and to H within 2.45, 2.2 and 2.25, and H to O within 1.3. An initial-state shift can have the wrong sign beside a defect: in our first 450 or so defects, r²SCAN's hole added 0.4 to 1.0 eV at a hydroxyl, and took 0.3 to 1.0 eV from a metal with trapped electrons, 0.2 ± 0.1 from a hydride's metal and 0.1 ± 0.2 from an O beside a vacancy. Beside a charged defect that was alone, with no free carriers, the shifts would be roughly 0.2 eV higher for each positive charge and lower for each negative one, which can be 100% of them, and that isn't added. The few drawn atoms leave the zero of the shifts with a hole unsure by about 0.04 eV, or 8% of a shift of 0.5 eV. In five defects' cells, a cutoff of 600 eV or four k-points moved r²SCAN's shifts by at most 0.01 eV, or 2% of their mean size. Between gases, such shifts were within about 5% of those of PySCF with all electrons, though each metal had only two or three gases. No larger cell was tried, and no second code has repeated a film. Against hydroxyls' measured O 1s shifts in eight crystalline hydroxides and oxyhydroxides, r²SCAN's were 14% (0.16 eV) off on average, mostly too small, which passes our bar of 25%. LAK's and HSE06's were 12% off. In amorphous InGaZnO₄, ZnGa₂O₄ and ZnAl₂O₄, seven separations of O 1s from a metal's line, less the same in that metal's own oxide, were 92% (0.23 eV) off in r²SCAN, which misses that bar, though the sources themselves scatter by 0.1 to 0.3 eV. The shifts of metal–metal bonds in GaSe and InSe had the right sign and were 33% too small, but are too few for a test. No shift at a vacancy or a hydride was checked. Sites with no such form, which can be most of them, give no value. Two sites that lead to one form count once, and a quantity is over those that have it in all its methods. The methods share their atoms, so they can agree on a difference that is only the sample's scatter."], "members": [{"member": "In:Ga:Zn = 3:1:1, cooled at 10 K/ps", "note": "Over 18 values, with a standard error of about 0.04. In 8, the form leaves a lasting rearrangement of the film. In 18, the form is of a sort that usually isn't the lowest at this charge. In 1, the form relaxes to another structure in HSE06.", "LAK": -0.17, "HSE06": -0.19}, {"member": "In:Ga:Zn = 3:2:1, cooled at 10 K/ps", "note": "Over 16 values, with a standard error of about 0.09. In 16, the form is of a sort that usually isn't the lowest at this charge. In 1, the form relaxes to another structure in HSE06. In 4, the form leaves a lasting rearrangement of the film.", "r²SCAN": -0.08, "LAK": -0.1, "HSE06": -0.1}]}, {"quantity": "the mean over a film of the O 1s shift of a hydroxyl's O at charge +1, with the hole, in eV", "methods_and_checks": ["Plane-wave PAW DFT in VASP 6.6.1, with the potentials In_d, Ga_d_GW, Zn, O and H, at 450 eV, in a periodic amorphous cell of about 72 metal atoms, made self-consistent at the one k-point (¼, ¼, ¼). Each run begins with a rough one in PBEsol, which in a charged cell gives a BRMIX warning, as it starts from neutral atoms. Every run is a single point at a structure that r²SCAN relaxed in our DFT code, in a cell that a learned potential had quenched. A defect's structure is a minimum from a search about one site. It needn't be the lowest there, nor its charge the stable one. The cell has one defect for about 100 O, and a uniform background cancels any charge. Its O are matched to the perfect film's by the least movement, which also names any vacant site, and a distance from the defect is from the nearest of that site and its H. r²SCAN and LAK are meta-GGAs, and HSE06 is a screened hybrid. A shift is a core electron's binding energy, as XPS sees it, less its element's mean in the perfect cell. An initial-state shift has no hole, and is that of the depth of r²SCAN's 1s level, for the metals too. A shift with the hole comes from the cost in total energy of taking an electron from one atom's O 1s, In 3d, Ga 2p or Zn 2p shell and out of the cell, while the valence electrons relax, without spin, and the atoms and the other core electrons are held. That cost less the 1s level's depth is set against its mean over eight O, or two atoms of that metal, drawn at random from the perfect cell, and the difference is added to the initial-state shift. A defect's cell is aligned with the perfect one on the levels of the half of the atoms that lie furthest from the defect. The atoms described are any hydroxyl's O, the nearest metal to any H on metal and, where electrons are trapped, the nearby metal or pair of metals whose spheres gain most s electrons in r²SCAN. Beside an H, those must also match the metals that hold the electrons in our DFT code. If that leaves no O or no metal, the most changed one is added, which is that within 4 Å whose 1s level the defect moves most, up or down. In, Ga and Zn count as bonded to O within 2.65, 2.35 and 2.5 Å, and to H within 2.45, 2.2 and 2.25, and H to O within 1.3. An initial-state shift can have the wrong sign beside a defect: in our first 450 or so defects, r²SCAN's hole added 0.4 to 1.0 eV at a hydroxyl, and took 0.3 to 1.0 eV from a metal with trapped electrons, 0.2 ± 0.1 from a hydride's metal and 0.1 ± 0.2 from an O beside a vacancy. Beside a charged defect that was alone, with no free carriers, the shifts would be roughly 0.2 eV higher for each positive charge and lower for each negative one, which can be 100% of them, and that isn't added. The few drawn atoms leave the zero of the shifts with a hole unsure by about 0.04 eV, or 8% of a shift of 0.5 eV. In five defects' cells, a cutoff of 600 eV or four k-points moved r²SCAN's shifts by at most 0.01 eV, or 2% of their mean size. Between gases, such shifts were within about 5% of those of PySCF with all electrons, though each metal had only two or three gases. No larger cell was tried, and no second code has repeated a film. Against hydroxyls' measured O 1s shifts in eight crystalline hydroxides and oxyhydroxides, r²SCAN's were 14% (0.16 eV) off on average, mostly too small, which passes our bar of 25%. LAK's and HSE06's were 12% off. In amorphous InGaZnO₄, ZnGa₂O₄ and ZnAl₂O₄, seven separations of O 1s from a metal's line, less the same in that metal's own oxide, were 92% (0.23 eV) off in r²SCAN, which misses that bar, though the sources themselves scatter by 0.1 to 0.3 eV. The shifts of metal–metal bonds in GaSe and InSe had the right sign and were 33% too small, but are too few for a test. No shift at a vacancy or a hydride was checked. Sites with no such form, which can be most of them, give no value. Two sites that lead to one form count once, and a quantity is over those that have it in all its methods. The methods share their atoms, so they can agree on a difference that is only the sample's scatter."], "members": [{"member": "In:Ga:Zn = 3:1:1, cooled at 10 K/ps", "note": "Over 32 values, with a standard error of about 0.06. In 3, the form lies over another that a wider search found at its site. In 5, the form leaves a lasting rearrangement of the film. In 1, the form relaxes to another structure in HSE06.", "r²SCAN": 1.52, "LAK": 1.65, "HSE06": 1.53}, {"member": "In:Ga:Zn = 3:2:1, cooled at 10 K/ps", "note": "Over 32 values, with a standard error of about 0.07. In 4, the form leaves a lasting rearrangement of the film. In 1, the form lies over another that a wider search found at its site.", "r²SCAN": 1.41, "LAK": 1.55, "HSE06": 1.43}], "agreement": {"margin": 0.09, "all methods": {"on_each_member's_sign": {"agree": 2, "disagree": 0}, "on_each_pair's_order": {"agree": 1, "disagree": 0}}, "LAK against r²SCAN": {"on_each_member's_sign": {"agree": 2, "disagree": 0}, "on_each_pair's_order": {"agree": 1, "disagree": 0}, "mean_difference": 0.135, "mean_absolute_difference_as_percent_of_the_mean_size": 9.2, "mean_absolute_difference_in_changes_between_members_as_percent_of_their_mean_size": 9.1}, "HSE06 against r²SCAN": {"on_each_member's_sign": {"agree": 2, "disagree": 0}, "on_each_pair's_order": {"agree": 1, "disagree": 0}, "mean_difference": 0.015, "mean_absolute_difference_as_percent_of_the_mean_size": 1.0, "mean_absolute_difference_in_changes_between_members_as_percent_of_their_mean_size": 9.1}}}, {"quantity": "the mean over a film of the O 1s shift of a hydroxyl's O at charge −1 (with two electrons trapped on metals), with the hole, in eV", "methods_and_checks": ["Plane-wave PAW DFT in VASP 6.6.1, with the potentials In_d, Ga_d_GW, Zn, O and H, at 450 eV, in a periodic amorphous cell of about 72 metal atoms, made self-consistent at the one k-point (¼, ¼, ¼). Each run begins with a rough one in PBEsol, which in a charged cell gives a BRMIX warning, as it starts from neutral atoms. Every run is a single point at a structure that r²SCAN relaxed in our DFT code, in a cell that a learned potential had quenched. A defect's structure is a minimum from a search about one site. It needn't be the lowest there, nor its charge the stable one. The cell has one defect for about 100 O, and a uniform background cancels any charge. Its O are matched to the perfect film's by the least movement, which also names any vacant site, and a distance from the defect is from the nearest of that site and its H. r²SCAN and LAK are meta-GGAs, and HSE06 is a screened hybrid. A shift is a core electron's binding energy, as XPS sees it, less its element's mean in the perfect cell. An initial-state shift has no hole, and is that of the depth of r²SCAN's 1s level, for the metals too. A shift with the hole comes from the cost in total energy of taking an electron from one atom's O 1s, In 3d, Ga 2p or Zn 2p shell and out of the cell, while the valence electrons relax, without spin, and the atoms and the other core electrons are held. That cost less the 1s level's depth is set against its mean over eight O, or two atoms of that metal, drawn at random from the perfect cell, and the difference is added to the initial-state shift. A defect's cell is aligned with the perfect one on the levels of the half of the atoms that lie furthest from the defect. The atoms described are any hydroxyl's O, the nearest metal to any H on metal and, where electrons are trapped, the nearby metal or pair of metals whose spheres gain most s electrons in r²SCAN. Beside an H, those must also match the metals that hold the electrons in our DFT code. If that leaves no O or no metal, the most changed one is added, which is that within 4 Å whose 1s level the defect moves most, up or down. In, Ga and Zn count as bonded to O within 2.65, 2.35 and 2.5 Å, and to H within 2.45, 2.2 and 2.25, and H to O within 1.3. An initial-state shift can have the wrong sign beside a defect: in our first 450 or so defects, r²SCAN's hole added 0.4 to 1.0 eV at a hydroxyl, and took 0.3 to 1.0 eV from a metal with trapped electrons, 0.2 ± 0.1 from a hydride's metal and 0.1 ± 0.2 from an O beside a vacancy. Beside a charged defect that was alone, with no free carriers, the shifts would be roughly 0.2 eV higher for each positive charge and lower for each negative one, which can be 100% of them, and that isn't added. The few drawn atoms leave the zero of the shifts with a hole unsure by about 0.04 eV, or 8% of a shift of 0.5 eV. In five defects' cells, a cutoff of 600 eV or four k-points moved r²SCAN's shifts by at most 0.01 eV, or 2% of their mean size. Between gases, such shifts were within about 5% of those of PySCF with all electrons, though each metal had only two or three gases. No larger cell was tried, and no second code has repeated a film. Against hydroxyls' measured O 1s shifts in eight crystalline hydroxides and oxyhydroxides, r²SCAN's were 14% (0.16 eV) off on average, mostly too small, which passes our bar of 25%. LAK's and HSE06's were 12% off. In amorphous InGaZnO₄, ZnGa₂O₄ and ZnAl₂O₄, seven separations of O 1s from a metal's line, less the same in that metal's own oxide, were 92% (0.23 eV) off in r²SCAN, which misses that bar, though the sources themselves scatter by 0.1 to 0.3 eV. The shifts of metal–metal bonds in GaSe and InSe had the right sign and were 33% too small, but are too few for a test. No shift at a vacancy or a hydride was checked. Sites with no such form, which can be most of them, give no value. Two sites that lead to one form count once, and a quantity is over those that have it in all its methods. The methods share their atoms, so they can agree on a difference that is only the sample's scatter."], "members": [{"member": "In:Ga:Zn = 3:1:1, cooled at 10 K/ps", "note": "Over 33 values, with a standard error of about 0.09. In 33, the form is of a sort that in HSE06 is almost never as stable as charge +1, except in Ga-rich films with no In. In 19, the form is shallow in r²SCAN, and may ionise in a larger cell. In 18, the form leaves a lasting rearrangement of the film. In 9, the form lies over another that a wider search found at its site. In 1, the form relaxes to another structure in HSE06.", "r²SCAN": 1.11, "LAK": 1.22, "HSE06": 1.09}, {"member": "In:Ga:Zn = 3:2:1, cooled at 10 K/ps", "note": "Over 32 values, with a standard error of about 0.09. In 32, the form is of a sort that in HSE06 is almost never as stable as charge +1, except in Ga-rich films with no In. In 13, the form leaves a lasting rearrangement of the film. In 21, the form is shallow in r²SCAN, and may ionise in a larger cell. In 13, the form lies over another that a wider search found at its site. In 1, the form relaxes to another structure in HSE06.", "r²SCAN": 1.14, "LAK": 1.24, "HSE06": 1.12}], "agreement": {"margin": 0.13, "all methods": {"on_each_member's_sign": {"agree": 2, "disagree": 0}, "on_each_pair's_order": {"agree": 0, "disagree": 0, "too_close_to_tell": 1}}, "LAK against r²SCAN": {"on_each_member's_sign": {"agree": 2, "disagree": 0}, "on_each_pair's_order": {"agree": 0, "disagree": 0, "too_close_to_tell": 1}, "mean_difference": 0.105, "mean_absolute_difference_as_percent_of_the_mean_size": 9.3, "mean_absolute_difference_in_changes_between_members_as_percent_of_their_mean_size": null}, "HSE06 against r²SCAN": {"on_each_member's_sign": {"agree": 2, "disagree": 0}, "on_each_pair's_order": {"agree": 0, "disagree": 0, "too_close_to_tell": 1}, "mean_difference": -0.02, "mean_absolute_difference_as_percent_of_the_mean_size": 1.8, "mean_absolute_difference_in_changes_between_members_as_percent_of_their_mean_size": null}}}, {"quantity": "the mean over a film of the O 1s shift of the most changed O within 4 Å at charge −1, with the hole, in eV", "methods_and_checks": ["Plane-wave PAW DFT in VASP 6.6.1, with the potentials In_d, Ga_d_GW, Zn, O and H, at 450 eV, in a periodic amorphous cell of about 72 metal atoms, made self-consistent at the one k-point (¼, ¼, ¼). Each run begins with a rough one in PBEsol, which in a charged cell gives a BRMIX warning, as it starts from neutral atoms. Every run is a single point at a structure that r²SCAN relaxed in our DFT code, in a cell that a learned potential had quenched. A defect's structure is a minimum from a search about one site. It needn't be the lowest there, nor its charge the stable one. The cell has one defect for about 100 O, and a uniform background cancels any charge. Its O are matched to the perfect film's by the least movement, which also names any vacant site, and a distance from the defect is from the nearest of that site and its H. r²SCAN and LAK are meta-GGAs, and HSE06 is a screened hybrid. A shift is a core electron's binding energy, as XPS sees it, less its element's mean in the perfect cell. An initial-state shift has no hole, and is that of the depth of r²SCAN's 1s level, for the metals too. A shift with the hole comes from the cost in total energy of taking an electron from one atom's O 1s, In 3d, Ga 2p or Zn 2p shell and out of the cell, while the valence electrons relax, without spin, and the atoms and the other core electrons are held. That cost less the 1s level's depth is set against its mean over eight O, or two atoms of that metal, drawn at random from the perfect cell, and the difference is added to the initial-state shift. A defect's cell is aligned with the perfect one on the levels of the half of the atoms that lie furthest from the defect. The atoms described are any hydroxyl's O, the nearest metal to any H on metal and, where electrons are trapped, the nearby metal or pair of metals whose spheres gain most s electrons in r²SCAN. Beside an H, those must also match the metals that hold the electrons in our DFT code. If that leaves no O or no metal, the most changed one is added, which is that within 4 Å whose 1s level the defect moves most, up or down. In, Ga and Zn count as bonded to O within 2.65, 2.35 and 2.5 Å, and to H within 2.45, 2.2 and 2.25, and H to O within 1.3. An initial-state shift can have the wrong sign beside a defect: in our first 450 or so defects, r²SCAN's hole added 0.4 to 1.0 eV at a hydroxyl, and took 0.3 to 1.0 eV from a metal with trapped electrons, 0.2 ± 0.1 from a hydride's metal and 0.1 ± 0.2 from an O beside a vacancy. Beside a charged defect that was alone, with no free carriers, the shifts would be roughly 0.2 eV higher for each positive charge and lower for each negative one, which can be 100% of them, and that isn't added. The few drawn atoms leave the zero of the shifts with a hole unsure by about 0.04 eV, or 8% of a shift of 0.5 eV. In five defects' cells, a cutoff of 600 eV or four k-points moved r²SCAN's shifts by at most 0.01 eV, or 2% of their mean size. Between gases, such shifts were within about 5% of those of PySCF with all electrons, though each metal had only two or three gases. No larger cell was tried, and no second code has repeated a film. Against hydroxyls' measured O 1s shifts in eight crystalline hydroxides and oxyhydroxides, r²SCAN's were 14% (0.16 eV) off on average, mostly too small, which passes our bar of 25%. LAK's and HSE06's were 12% off. In amorphous InGaZnO₄, ZnGa₂O₄ and ZnAl₂O₄, seven separations of O 1s from a metal's line, less the same in that metal's own oxide, were 92% (0.23 eV) off in r²SCAN, which misses that bar, though the sources themselves scatter by 0.1 to 0.3 eV. The shifts of metal–metal bonds in GaSe and InSe had the right sign and were 33% too small, but are too few for a test. No shift at a vacancy or a hydride was checked. Sites with no such form, which can be most of them, give no value. Two sites that lead to one form count once, and a quantity is over those that have it in all its methods. The methods share their atoms, so they can agree on a difference that is only the sample's scatter."], "members": [{"member": "In:Ga:Zn = 3:1:1, cooled at 10 K/ps", "note": "Over 32 values, with a standard error of about 0.07. In 12, the form leaves a lasting rearrangement of the film. In 32, the form is of a sort that usually isn't the lowest at this charge. In 1, the form lies over another that a wider search found at its site. In 1, the form relaxes to another structure in HSE06."}, {"member": "In:Ga:Zn = 3:2:1, cooled at 10 K/ps", "note": "Over 32 values, with a standard error of about 0.07. In 1, the form lies over another that a wider search found at its site. In 32, the form is of a sort that usually isn't the lowest at this charge. In 9, the form leaves a lasting rearrangement of the film. In 1, the form relaxes to another structure in HSE06.", "r²SCAN": -0.23, "LAK": -0.24, "HSE06": -0.23}]}, {"quantity": "the mean over a film of the Zn 2p shift of the most changed metal within 4 Å at charge +1, with the hole, in eV", "methods_and_checks": ["Plane-wave PAW DFT in VASP 6.6.1, with the potentials In_d, Ga_d_GW, Zn, O and H, at 450 eV, in a periodic amorphous cell of about 72 metal atoms, made self-consistent at the one k-point (¼, ¼, ¼). Each run begins with a rough one in PBEsol, which in a charged cell gives a BRMIX warning, as it starts from neutral atoms. Every run is a single point at a structure that r²SCAN relaxed in our DFT code, in a cell that a learned potential had quenched. A defect's structure is a minimum from a search about one site. It needn't be the lowest there, nor its charge the stable one. The cell has one defect for about 100 O, and a uniform background cancels any charge. Its O are matched to the perfect film's by the least movement, which also names any vacant site, and a distance from the defect is from the nearest of that site and its H. r²SCAN and LAK are meta-GGAs, and HSE06 is a screened hybrid. A shift is a core electron's binding energy, as XPS sees it, less its element's mean in the perfect cell. An initial-state shift has no hole, and is that of the depth of r²SCAN's 1s level, for the metals too. A shift with the hole comes from the cost in total energy of taking an electron from one atom's O 1s, In 3d, Ga 2p or Zn 2p shell and out of the cell, while the valence electrons relax, without spin, and the atoms and the other core electrons are held. That cost less the 1s level's depth is set against its mean over eight O, or two atoms of that metal, drawn at random from the perfect cell, and the difference is added to the initial-state shift. A defect's cell is aligned with the perfect one on the levels of the half of the atoms that lie furthest from the defect. The atoms described are any hydroxyl's O, the nearest metal to any H on metal and, where electrons are trapped, the nearby metal or pair of metals whose spheres gain most s electrons in r²SCAN. Beside an H, those must also match the metals that hold the electrons in our DFT code. If that leaves no O or no metal, the most changed one is added, which is that within 4 Å whose 1s level the defect moves most, up or down. In, Ga and Zn count as bonded to O within 2.65, 2.35 and 2.5 Å, and to H within 2.45, 2.2 and 2.25, and H to O within 1.3. An initial-state shift can have the wrong sign beside a defect: in our first 450 or so defects, r²SCAN's hole added 0.4 to 1.0 eV at a hydroxyl, and took 0.3 to 1.0 eV from a metal with trapped electrons, 0.2 ± 0.1 from a hydride's metal and 0.1 ± 0.2 from an O beside a vacancy. Beside a charged defect that was alone, with no free carriers, the shifts would be roughly 0.2 eV higher for each positive charge and lower for each negative one, which can be 100% of them, and that isn't added. The few drawn atoms leave the zero of the shifts with a hole unsure by about 0.04 eV, or 8% of a shift of 0.5 eV. In five defects' cells, a cutoff of 600 eV or four k-points moved r²SCAN's shifts by at most 0.01 eV, or 2% of their mean size. Between gases, such shifts were within about 5% of those of PySCF with all electrons, though each metal had only two or three gases. No larger cell was tried, and no second code has repeated a film. Against hydroxyls' measured O 1s shifts in eight crystalline hydroxides and oxyhydroxides, r²SCAN's were 14% (0.16 eV) off on average, mostly too small, which passes our bar of 25%. LAK's and HSE06's were 12% off. In amorphous InGaZnO₄, ZnGa₂O₄ and ZnAl₂O₄, seven separations of O 1s from a metal's line, less the same in that metal's own oxide, were 92% (0.23 eV) off in r²SCAN, which misses that bar, though the sources themselves scatter by 0.1 to 0.3 eV. The shifts of metal–metal bonds in GaSe and InSe had the right sign and were 33% too small, but are too few for a test. No shift at a vacancy or a hydride was checked. Sites with no such form, which can be most of them, give no value. Two sites that lead to one form count once, and a quantity is over those that have it in all its methods. The methods share their atoms, so they can agree on a difference that is only the sample's scatter."], "members": [{"member": "In:Ga:Zn = 3:1:1, cooled at 10 K/ps", "note": "Over 6 values, with a standard error of about 0.04. In 1, the form lies over another that a wider search found at its site. In 1, the form leaves a lasting rearrangement of the film.", "r²SCAN": 0.34, "LAK": 0.32, "HSE06": 0.35}, {"member": "In:Ga:Zn = 3:2:1, cooled at 10 K/ps", "note": "Over 4 values, with a standard error of about 0.10. In 1, the form leaves a lasting rearrangement of the film.", "r²SCAN": 0.37, "LAK": 0.38, "HSE06": 0.39}], "agreement": {"all methods": {"on_each_member's_sign": {"agree": 2, "disagree": 0}, "on_each_pair's_order": {"agree": 0, "disagree": 0, "too_close_to_tell": 1}}, "LAK against r²SCAN": {"on_each_member's_sign": {"agree": 2, "disagree": 0}, "on_each_pair's_order": {"agree": 0, "disagree": 0, "too_close_to_tell": 1}, "mean_difference": -0.005, "mean_absolute_difference_as_percent_of_the_mean_size": 4.2, "mean_absolute_difference_in_changes_between_members_as_percent_of_their_mean_size": null}, "HSE06 against r²SCAN": {"on_each_member's_sign": {"agree": 2, "disagree": 0}, "on_each_pair's_order": {"agree": 0, "disagree": 0, "too_close_to_tell": 1}, "mean_difference": 0.015, "mean_absolute_difference_as_percent_of_the_mean_size": 4.2, "mean_absolute_difference_in_changes_between_members_as_percent_of_their_mean_size": null}}}, {"quantity": "the mean over a film of the Zn 2p shift of the nearest metal to an H on metal at charge −1, with the hole, in eV", "methods_and_checks": ["Plane-wave PAW DFT in VASP 6.6.1, with the potentials In_d, Ga_d_GW, Zn, O and H, at 450 eV, in a periodic amorphous cell of about 72 metal atoms, made self-consistent at the one k-point (¼, ¼, ¼). Each run begins with a rough one in PBEsol, which in a charged cell gives a BRMIX warning, as it starts from neutral atoms. Every run is a single point at a structure that r²SCAN relaxed in our DFT code, in a cell that a learned potential had quenched. A defect's structure is a minimum from a search about one site. It needn't be the lowest there, nor its charge the stable one. The cell has one defect for about 100 O, and a uniform background cancels any charge. Its O are matched to the perfect film's by the least movement, which also names any vacant site, and a distance from the defect is from the nearest of that site and its H. r²SCAN and LAK are meta-GGAs, and HSE06 is a screened hybrid. A shift is a core electron's binding energy, as XPS sees it, less its element's mean in the perfect cell. An initial-state shift has no hole, and is that of the depth of r²SCAN's 1s level, for the metals too. A shift with the hole comes from the cost in total energy of taking an electron from one atom's O 1s, In 3d, Ga 2p or Zn 2p shell and out of the cell, while the valence electrons relax, without spin, and the atoms and the other core electrons are held. That cost less the 1s level's depth is set against its mean over eight O, or two atoms of that metal, drawn at random from the perfect cell, and the difference is added to the initial-state shift. A defect's cell is aligned with the perfect one on the levels of the half of the atoms that lie furthest from the defect. The atoms described are any hydroxyl's O, the nearest metal to any H on metal and, where electrons are trapped, the nearby metal or pair of metals whose spheres gain most s electrons in r²SCAN. Beside an H, those must also match the metals that hold the electrons in our DFT code. If that leaves no O or no metal, the most changed one is added, which is that within 4 Å whose 1s level the defect moves most, up or down. In, Ga and Zn count as bonded to O within 2.65, 2.35 and 2.5 Å, and to H within 2.45, 2.2 and 2.25, and H to O within 1.3. An initial-state shift can have the wrong sign beside a defect: in our first 450 or so defects, r²SCAN's hole added 0.4 to 1.0 eV at a hydroxyl, and took 0.3 to 1.0 eV from a metal with trapped electrons, 0.2 ± 0.1 from a hydride's metal and 0.1 ± 0.2 from an O beside a vacancy. Beside a charged defect that was alone, with no free carriers, the shifts would be roughly 0.2 eV higher for each positive charge and lower for each negative one, which can be 100% of them, and that isn't added. The few drawn atoms leave the zero of the shifts with a hole unsure by about 0.04 eV, or 8% of a shift of 0.5 eV. In five defects' cells, a cutoff of 600 eV or four k-points moved r²SCAN's shifts by at most 0.01 eV, or 2% of their mean size. Between gases, such shifts were within about 5% of those of PySCF with all electrons, though each metal had only two or three gases. No larger cell was tried, and no second code has repeated a film. Against hydroxyls' measured O 1s shifts in eight crystalline hydroxides and oxyhydroxides, r²SCAN's were 14% (0.16 eV) off on average, mostly too small, which passes our bar of 25%. LAK's and HSE06's were 12% off. In amorphous InGaZnO₄, ZnGa₂O₄ and ZnAl₂O₄, seven separations of O 1s from a metal's line, less the same in that metal's own oxide, were 92% (0.23 eV) off in r²SCAN, which misses that bar, though the sources themselves scatter by 0.1 to 0.3 eV. The shifts of metal–metal bonds in GaSe and InSe had the right sign and were 33% too small, but are too few for a test. No shift at a vacancy or a hydride was checked. Sites with no such form, which can be most of them, give no value. Two sites that lead to one form count once, and a quantity is over those that have it in all its methods. The methods share their atoms, so they can agree on a difference that is only the sample's scatter."], "members": [{"member": "In:Ga:Zn = 3:1:1, cooled at 10 K/ps", "note": "Over 11 values, with a standard error of about 0.05. In 4, the form leaves a lasting rearrangement of the film. In 11, the form is of a sort that usually isn't the lowest at this charge. In 1, the form lies over another that a wider search found at its site.", "LAK": 0.07, "HSE06": 0.08}, {"member": "In:Ga:Zn = 3:2:1, cooled at 10 K/ps", "note": "Over 7 values, with a standard error of about 0.08. In 1, the form lies over another that a wider search found at its site. In 7, the form is of a sort that usually isn't the lowest at this charge. In 2, the form leaves a lasting rearrangement of the film."}]}, {"quantity": "the mean over a film of the change from the perfect film in the mean initial-state shift of the O other than a hydroxyl's within 4 Å of the defect at charge +1, in eV", "methods_and_checks": ["Plane-wave PAW DFT in VASP 6.6.1, with the potentials In_d, Ga_d_GW, Zn, O and H, at 450 eV, in a periodic amorphous cell of about 72 metal atoms, made self-consistent at the one k-point (¼, ¼, ¼). Each run begins with a rough one in PBEsol, which in a charged cell gives a BRMIX warning, as it starts from neutral atoms. Every run is a single point at a structure that r²SCAN relaxed in our DFT code, in a cell that a learned potential had quenched. A defect's structure is a minimum from a search about one site. It needn't be the lowest there, nor its charge the stable one. The cell has one defect for about 100 O, and a uniform background cancels any charge. Its O are matched to the perfect film's by the least movement, which also names any vacant site, and a distance from the defect is from the nearest of that site and its H. r²SCAN and LAK are meta-GGAs, and HSE06 is a screened hybrid. A shift is a core electron's binding energy, as XPS sees it, less its element's mean in the perfect cell. An initial-state shift has no hole, and is that of the depth of r²SCAN's 1s level, for the metals too. A shift with the hole comes from the cost in total energy of taking an electron from one atom's O 1s, In 3d, Ga 2p or Zn 2p shell and out of the cell, while the valence electrons relax, without spin, and the atoms and the other core electrons are held. That cost less the 1s level's depth is set against its mean over eight O, or two atoms of that metal, drawn at random from the perfect cell, and the difference is added to the initial-state shift. A defect's cell is aligned with the perfect one on the levels of the half of the atoms that lie furthest from the defect. The atoms described are any hydroxyl's O, the nearest metal to any H on metal and, where electrons are trapped, the nearby metal or pair of metals whose spheres gain most s electrons in r²SCAN. Beside an H, those must also match the metals that hold the electrons in our DFT code. If that leaves no O or no metal, the most changed one is added, which is that within 4 Å whose 1s level the defect moves most, up or down. In, Ga and Zn count as bonded to O within 2.65, 2.35 and 2.5 Å, and to H within 2.45, 2.2 and 2.25, and H to O within 1.3. An initial-state shift can have the wrong sign beside a defect: in our first 450 or so defects, r²SCAN's hole added 0.4 to 1.0 eV at a hydroxyl, and took 0.3 to 1.0 eV from a metal with trapped electrons, 0.2 ± 0.1 from a hydride's metal and 0.1 ± 0.2 from an O beside a vacancy. Beside a charged defect that was alone, with no free carriers, the shifts would be roughly 0.2 eV higher for each positive charge and lower for each negative one, which can be 100% of them, and that isn't added. The few drawn atoms leave the zero of the shifts with a hole unsure by about 0.04 eV, or 8% of a shift of 0.5 eV. In five defects' cells, a cutoff of 600 eV or four k-points moved r²SCAN's shifts by at most 0.01 eV, or 2% of their mean size. Between gases, such shifts were within about 5% of those of PySCF with all electrons, though each metal had only two or three gases. No larger cell was tried, and no second code has repeated a film. Against hydroxyls' measured O 1s shifts in eight crystalline hydroxides and oxyhydroxides, r²SCAN's were 14% (0.16 eV) off on average, mostly too small, which passes our bar of 25%. LAK's and HSE06's were 12% off. In amorphous InGaZnO₄, ZnGa₂O₄ and ZnAl₂O₄, seven separations of O 1s from a metal's line, less the same in that metal's own oxide, were 92% (0.23 eV) off in r²SCAN, which misses that bar, though the sources themselves scatter by 0.1 to 0.3 eV. The shifts of metal–metal bonds in GaSe and InSe had the right sign and were 33% too small, but are too few for a test. No shift at a vacancy or a hydride was checked. Sites with no such form, which can be most of them, give no value. Two sites that lead to one form count once, and a quantity is over those that have it in all its methods. The methods share their atoms, so they can agree on a difference that is only the sample's scatter."], "members": [{"member": "In:Ga:Zn = 3:1:1, cooled at 10 K/ps", "note": "Over 32 values, with a standard error of about 0.01. In 3, the form lies over another that a wider search found at its site. In 5, the form leaves a lasting rearrangement of the film. In 1, the form relaxes to another structure in HSE06.", "r²SCAN": 0.1}, {"member": "In:Ga:Zn = 3:2:1, cooled at 10 K/ps", "note": "Over 32 values, with a standard error of about 0.01. In 4, the form leaves a lasting rearrangement of the film. In 1, the form lies over another that a wider search found at its site."}]}, {"quantity": "the mean over a film of the change from the perfect film in the mean initial-state shift of the O other than a hydroxyl's within 4 Å of the defect at charge −1 (with two electrons trapped on metals), in eV", "methods_and_checks": ["Plane-wave PAW DFT in VASP 6.6.1, with the potentials In_d, Ga_d_GW, Zn, O and H, at 450 eV, in a periodic amorphous cell of about 72 metal atoms, made self-consistent at the one k-point (¼, ¼, ¼). Each run begins with a rough one in PBEsol, which in a charged cell gives a BRMIX warning, as it starts from neutral atoms. Every run is a single point at a structure that r²SCAN relaxed in our DFT code, in a cell that a learned potential had quenched. A defect's structure is a minimum from a search about one site. It needn't be the lowest there, nor its charge the stable one. The cell has one defect for about 100 O, and a uniform background cancels any charge. Its O are matched to the perfect film's by the least movement, which also names any vacant site, and a distance from the defect is from the nearest of that site and its H. r²SCAN and LAK are meta-GGAs, and HSE06 is a screened hybrid. A shift is a core electron's binding energy, as XPS sees it, less its element's mean in the perfect cell. An initial-state shift has no hole, and is that of the depth of r²SCAN's 1s level, for the metals too. A shift with the hole comes from the cost in total energy of taking an electron from one atom's O 1s, In 3d, Ga 2p or Zn 2p shell and out of the cell, while the valence electrons relax, without spin, and the atoms and the other core electrons are held. That cost less the 1s level's depth is set against its mean over eight O, or two atoms of that metal, drawn at random from the perfect cell, and the difference is added to the initial-state shift. A defect's cell is aligned with the perfect one on the levels of the half of the atoms that lie furthest from the defect. The atoms described are any hydroxyl's O, the nearest metal to any H on metal and, where electrons are trapped, the nearby metal or pair of metals whose spheres gain most s electrons in r²SCAN. Beside an H, those must also match the metals that hold the electrons in our DFT code. If that leaves no O or no metal, the most changed one is added, which is that within 4 Å whose 1s level the defect moves most, up or down. In, Ga and Zn count as bonded to O within 2.65, 2.35 and 2.5 Å, and to H within 2.45, 2.2 and 2.25, and H to O within 1.3. An initial-state shift can have the wrong sign beside a defect: in our first 450 or so defects, r²SCAN's hole added 0.4 to 1.0 eV at a hydroxyl, and took 0.3 to 1.0 eV from a metal with trapped electrons, 0.2 ± 0.1 from a hydride's metal and 0.1 ± 0.2 from an O beside a vacancy. Beside a charged defect that was alone, with no free carriers, the shifts would be roughly 0.2 eV higher for each positive charge and lower for each negative one, which can be 100% of them, and that isn't added. The few drawn atoms leave the zero of the shifts with a hole unsure by about 0.04 eV, or 8% of a shift of 0.5 eV. In five defects' cells, a cutoff of 600 eV or four k-points moved r²SCAN's shifts by at most 0.01 eV, or 2% of their mean size. Between gases, such shifts were within about 5% of those of PySCF with all electrons, though each metal had only two or three gases. No larger cell was tried, and no second code has repeated a film. Against hydroxyls' measured O 1s shifts in eight crystalline hydroxides and oxyhydroxides, r²SCAN's were 14% (0.16 eV) off on average, mostly too small, which passes our bar of 25%. LAK's and HSE06's were 12% off. In amorphous InGaZnO₄, ZnGa₂O₄ and ZnAl₂O₄, seven separations of O 1s from a metal's line, less the same in that metal's own oxide, were 92% (0.23 eV) off in r²SCAN, which misses that bar, though the sources themselves scatter by 0.1 to 0.3 eV. The shifts of metal–metal bonds in GaSe and InSe had the right sign and were 33% too small, but are too few for a test. No shift at a vacancy or a hydride was checked. Sites with no such form, which can be most of them, give no value. Two sites that lead to one form count once, and a quantity is over those that have it in all its methods. The methods share their atoms, so they can agree on a difference that is only the sample's scatter."], "members": [{"member": "In:Ga:Zn = 3:1:1, cooled at 10 K/ps", "note": "Over 33 values, with a standard error of about 0.02. In 33, the form is of a sort that in HSE06 is almost never as stable as charge +1, except in Ga-rich films with no In. In 19, the form is shallow in r²SCAN, and may ionise in a larger cell. In 18, the form leaves a lasting rearrangement of the film. In 9, the form lies over another that a wider search found at its site. In 1, the form relaxes to another structure in HSE06.", "r²SCAN": -0.05}, {"member": "In:Ga:Zn = 3:2:1, cooled at 10 K/ps", "note": "Over 32 values, with a standard error of about 0.02. In 32, the form is of a sort that in HSE06 is almost never as stable as charge +1, except in Ga-rich films with no In. In 13, the form leaves a lasting rearrangement of the film. In 21, the form is shallow in r²SCAN, and may ionise in a larger cell. In 13, the form lies over another that a wider search found at its site. In 1, the form relaxes to another structure in HSE06.", "r²SCAN": -0.06}]}, {"quantity": "the mean over a film of the change from the perfect film in the mean initial-state shift of the O within 4 Å of the defect at charge −1, in eV", "methods_and_checks": ["Plane-wave PAW DFT in VASP 6.6.1, with the potentials In_d, Ga_d_GW, Zn, O and H, at 450 eV, in a periodic amorphous cell of about 72 metal atoms, made self-consistent at the one k-point (¼, ¼, ¼). Each run begins with a rough one in PBEsol, which in a charged cell gives a BRMIX warning, as it starts from neutral atoms. Every run is a single point at a structure that r²SCAN relaxed in our DFT code, in a cell that a learned potential had quenched. A defect's structure is a minimum from a search about one site. It needn't be the lowest there, nor its charge the stable one. The cell has one defect for about 100 O, and a uniform background cancels any charge. Its O are matched to the perfect film's by the least movement, which also names any vacant site, and a distance from the defect is from the nearest of that site and its H. r²SCAN and LAK are meta-GGAs, and HSE06 is a screened hybrid. A shift is a core electron's binding energy, as XPS sees it, less its element's mean in the perfect cell. An initial-state shift has no hole, and is that of the depth of r²SCAN's 1s level, for the metals too. A shift with the hole comes from the cost in total energy of taking an electron from one atom's O 1s, In 3d, Ga 2p or Zn 2p shell and out of the cell, while the valence electrons relax, without spin, and the atoms and the other core electrons are held. That cost less the 1s level's depth is set against its mean over eight O, or two atoms of that metal, drawn at random from the perfect cell, and the difference is added to the initial-state shift. A defect's cell is aligned with the perfect one on the levels of the half of the atoms that lie furthest from the defect. The atoms described are any hydroxyl's O, the nearest metal to any H on metal and, where electrons are trapped, the nearby metal or pair of metals whose spheres gain most s electrons in r²SCAN. Beside an H, those must also match the metals that hold the electrons in our DFT code. If that leaves no O or no metal, the most changed one is added, which is that within 4 Å whose 1s level the defect moves most, up or down. In, Ga and Zn count as bonded to O within 2.65, 2.35 and 2.5 Å, and to H within 2.45, 2.2 and 2.25, and H to O within 1.3. An initial-state shift can have the wrong sign beside a defect: in our first 450 or so defects, r²SCAN's hole added 0.4 to 1.0 eV at a hydroxyl, and took 0.3 to 1.0 eV from a metal with trapped electrons, 0.2 ± 0.1 from a hydride's metal and 0.1 ± 0.2 from an O beside a vacancy. Beside a charged defect that was alone, with no free carriers, the shifts would be roughly 0.2 eV higher for each positive charge and lower for each negative one, which can be 100% of them, and that isn't added. The few drawn atoms leave the zero of the shifts with a hole unsure by about 0.04 eV, or 8% of a shift of 0.5 eV. In five defects' cells, a cutoff of 600 eV or four k-points moved r²SCAN's shifts by at most 0.01 eV, or 2% of their mean size. Between gases, such shifts were within about 5% of those of PySCF with all electrons, though each metal had only two or three gases. No larger cell was tried, and no second code has repeated a film. Against hydroxyls' measured O 1s shifts in eight crystalline hydroxides and oxyhydroxides, r²SCAN's were 14% (0.16 eV) off on average, mostly too small, which passes our bar of 25%. LAK's and HSE06's were 12% off. In amorphous InGaZnO₄, ZnGa₂O₄ and ZnAl₂O₄, seven separations of O 1s from a metal's line, less the same in that metal's own oxide, were 92% (0.23 eV) off in r²SCAN, which misses that bar, though the sources themselves scatter by 0.1 to 0.3 eV. The shifts of metal–metal bonds in GaSe and InSe had the right sign and were 33% too small, but are too few for a test. No shift at a vacancy or a hydride was checked. Sites with no such form, which can be most of them, give no value. Two sites that lead to one form count once, and a quantity is over those that have it in all its methods. The methods share their atoms, so they can agree on a difference that is only the sample's scatter."], "members": [{"member": "In:Ga:Zn = 3:1:1, cooled at 10 K/ps", "note": "Over 32 values, with a standard error of about 0.01. In 12, the form leaves a lasting rearrangement of the film. In 32, the form is of a sort that usually isn't the lowest at this charge. In 1, the form lies over another that a wider search found at its site. In 1, the form relaxes to another structure in HSE06."}, {"member": "In:Ga:Zn = 3:2:1, cooled at 10 K/ps", "note": "Over 32 values, with a standard error of about 0.01. In 1, the form lies over another that a wider search found at its site. In 32, the form is of a sort that usually isn't the lowest at this charge. In 9, the form leaves a lasting rearrangement of the film. In 1, the form relaxes to another structure in HSE06.", "r²SCAN": -0.1}]}, {"quantity": "the mean over a film of the change from the perfect film in the number of the cell's O other than a hydroxyl's with an initial-state shift of over +0.8 eV at charge +1", "methods_and_checks": ["Plane-wave PAW DFT in VASP 6.6.1, with the potentials In_d, Ga_d_GW, Zn, O and H, at 450 eV, in a periodic amorphous cell of about 72 metal atoms, made self-consistent at the one k-point (¼, ¼, ¼). Each run begins with a rough one in PBEsol, which in a charged cell gives a BRMIX warning, as it starts from neutral atoms. Every run is a single point at a structure that r²SCAN relaxed in our DFT code, in a cell that a learned potential had quenched. A defect's structure is a minimum from a search about one site. It needn't be the lowest there, nor its charge the stable one. The cell has one defect for about 100 O, and a uniform background cancels any charge. Its O are matched to the perfect film's by the least movement, which also names any vacant site, and a distance from the defect is from the nearest of that site and its H. r²SCAN and LAK are meta-GGAs, and HSE06 is a screened hybrid. A shift is a core electron's binding energy, as XPS sees it, less its element's mean in the perfect cell. An initial-state shift has no hole, and is that of the depth of r²SCAN's 1s level, for the metals too. A shift with the hole comes from the cost in total energy of taking an electron from one atom's O 1s, In 3d, Ga 2p or Zn 2p shell and out of the cell, while the valence electrons relax, without spin, and the atoms and the other core electrons are held. That cost less the 1s level's depth is set against its mean over eight O, or two atoms of that metal, drawn at random from the perfect cell, and the difference is added to the initial-state shift. A defect's cell is aligned with the perfect one on the levels of the half of the atoms that lie furthest from the defect. The atoms described are any hydroxyl's O, the nearest metal to any H on metal and, where electrons are trapped, the nearby metal or pair of metals whose spheres gain most s electrons in r²SCAN. Beside an H, those must also match the metals that hold the electrons in our DFT code. If that leaves no O or no metal, the most changed one is added, which is that within 4 Å whose 1s level the defect moves most, up or down. In, Ga and Zn count as bonded to O within 2.65, 2.35 and 2.5 Å, and to H within 2.45, 2.2 and 2.25, and H to O within 1.3. An initial-state shift can have the wrong sign beside a defect: in our first 450 or so defects, r²SCAN's hole added 0.4 to 1.0 eV at a hydroxyl, and took 0.3 to 1.0 eV from a metal with trapped electrons, 0.2 ± 0.1 from a hydride's metal and 0.1 ± 0.2 from an O beside a vacancy. Beside a charged defect that was alone, with no free carriers, the shifts would be roughly 0.2 eV higher for each positive charge and lower for each negative one, which can be 100% of them, and that isn't added. The few drawn atoms leave the zero of the shifts with a hole unsure by about 0.04 eV, or 8% of a shift of 0.5 eV. In five defects' cells, a cutoff of 600 eV or four k-points moved r²SCAN's shifts by at most 0.01 eV, or 2% of their mean size. Between gases, such shifts were within about 5% of those of PySCF with all electrons, though each metal had only two or three gases. No larger cell was tried, and no second code has repeated a film. Against hydroxyls' measured O 1s shifts in eight crystalline hydroxides and oxyhydroxides, r²SCAN's were 14% (0.16 eV) off on average, mostly too small, which passes our bar of 25%. LAK's and HSE06's were 12% off. In amorphous InGaZnO₄, ZnGa₂O₄ and ZnAl₂O₄, seven separations of O 1s from a metal's line, less the same in that metal's own oxide, were 92% (0.23 eV) off in r²SCAN, which misses that bar, though the sources themselves scatter by 0.1 to 0.3 eV. The shifts of metal–metal bonds in GaSe and InSe had the right sign and were 33% too small, but are too few for a test. No shift at a vacancy or a hydride was checked. Sites with no such form, which can be most of them, give no value. Two sites that lead to one form count once, and a quantity is over those that have it in all its methods. The methods share their atoms, so they can agree on a difference that is only the sample's scatter."], "members": [{"member": "In:Ga:Zn = 3:1:1, cooled at 10 K/ps", "note": "Over 32 values, with a standard error of about 0.13. In 3, the form lies over another that a wider search found at its site. In 5, the form leaves a lasting rearrangement of the film. In 1, the form relaxes to another structure in HSE06.", "r²SCAN": 0.03}, {"member": "In:Ga:Zn = 3:2:1, cooled at 10 K/ps", "note": "Over 32 values, with a standard error of about 0.13. In 4, the form leaves a lasting rearrangement of the film. In 1, the form lies over another that a wider search found at its site.", "r²SCAN": 0.59}]}, {"quantity": "the mean over a film of the change from the perfect film in the number of the cell's O other than a hydroxyl's with an initial-state shift of over +0.8 eV at charge −1 (with two electrons trapped on metals)", "methods_and_checks": ["Plane-wave PAW DFT in VASP 6.6.1, with the potentials In_d, Ga_d_GW, Zn, O and H, at 450 eV, in a periodic amorphous cell of about 72 metal atoms, made self-consistent at the one k-point (¼, ¼, ¼). Each run begins with a rough one in PBEsol, which in a charged cell gives a BRMIX warning, as it starts from neutral atoms. Every run is a single point at a structure that r²SCAN relaxed in our DFT code, in a cell that a learned potential had quenched. A defect's structure is a minimum from a search about one site. It needn't be the lowest there, nor its charge the stable one. The cell has one defect for about 100 O, and a uniform background cancels any charge. Its O are matched to the perfect film's by the least movement, which also names any vacant site, and a distance from the defect is from the nearest of that site and its H. r²SCAN and LAK are meta-GGAs, and HSE06 is a screened hybrid. A shift is a core electron's binding energy, as XPS sees it, less its element's mean in the perfect cell. An initial-state shift has no hole, and is that of the depth of r²SCAN's 1s level, for the metals too. A shift with the hole comes from the cost in total energy of taking an electron from one atom's O 1s, In 3d, Ga 2p or Zn 2p shell and out of the cell, while the valence electrons relax, without spin, and the atoms and the other core electrons are held. That cost less the 1s level's depth is set against its mean over eight O, or two atoms of that metal, drawn at random from the perfect cell, and the difference is added to the initial-state shift. A defect's cell is aligned with the perfect one on the levels of the half of the atoms that lie furthest from the defect. The atoms described are any hydroxyl's O, the nearest metal to any H on metal and, where electrons are trapped, the nearby metal or pair of metals whose spheres gain most s electrons in r²SCAN. Beside an H, those must also match the metals that hold the electrons in our DFT code. If that leaves no O or no metal, the most changed one is added, which is that within 4 Å whose 1s level the defect moves most, up or down. In, Ga and Zn count as bonded to O within 2.65, 2.35 and 2.5 Å, and to H within 2.45, 2.2 and 2.25, and H to O within 1.3. An initial-state shift can have the wrong sign beside a defect: in our first 450 or so defects, r²SCAN's hole added 0.4 to 1.0 eV at a hydroxyl, and took 0.3 to 1.0 eV from a metal with trapped electrons, 0.2 ± 0.1 from a hydride's metal and 0.1 ± 0.2 from an O beside a vacancy. Beside a charged defect that was alone, with no free carriers, the shifts would be roughly 0.2 eV higher for each positive charge and lower for each negative one, which can be 100% of them, and that isn't added. The few drawn atoms leave the zero of the shifts with a hole unsure by about 0.04 eV, or 8% of a shift of 0.5 eV. In five defects' cells, a cutoff of 600 eV or four k-points moved r²SCAN's shifts by at most 0.01 eV, or 2% of their mean size. Between gases, such shifts were within about 5% of those of PySCF with all electrons, though each metal had only two or three gases. No larger cell was tried, and no second code has repeated a film. Against hydroxyls' measured O 1s shifts in eight crystalline hydroxides and oxyhydroxides, r²SCAN's were 14% (0.16 eV) off on average, mostly too small, which passes our bar of 25%. LAK's and HSE06's were 12% off. In amorphous InGaZnO₄, ZnGa₂O₄ and ZnAl₂O₄, seven separations of O 1s from a metal's line, less the same in that metal's own oxide, were 92% (0.23 eV) off in r²SCAN, which misses that bar, though the sources themselves scatter by 0.1 to 0.3 eV. The shifts of metal–metal bonds in GaSe and InSe had the right sign and were 33% too small, but are too few for a test. No shift at a vacancy or a hydride was checked. Sites with no such form, which can be most of them, give no value. Two sites that lead to one form count once, and a quantity is over those that have it in all its methods. The methods share their atoms, so they can agree on a difference that is only the sample's scatter."], "members": [{"member": "In:Ga:Zn = 3:1:1, cooled at 10 K/ps", "note": "Over 33 values, with a standard error of about 0.17. In 33, the form is of a sort that in HSE06 is almost never as stable as charge +1, except in Ga-rich films with no In. In 19, the form is shallow in r²SCAN, and may ionise in a larger cell. In 18, the form leaves a lasting rearrangement of the film. In 9, the form lies over another that a wider search found at its site. In 1, the form relaxes to another structure in HSE06.", "r²SCAN": -0.36}, {"member": "In:Ga:Zn = 3:2:1, cooled at 10 K/ps", "note": "Over 32 values, with a standard error of about 0.15. In 32, the form is of a sort that in HSE06 is almost never as stable as charge +1, except in Ga-rich films with no In. In 13, the form leaves a lasting rearrangement of the film. In 21, the form is shallow in r²SCAN, and may ionise in a larger cell. In 13, the form lies over another that a wider search found at its site. In 1, the form relaxes to another structure in HSE06.", "r²SCAN": -0.09}]}, {"quantity": "the mean over a film of the change from the perfect film in the number of the cell's O with an initial-state shift of over +0.8 eV at charge −1", "methods_and_checks": ["Plane-wave PAW DFT in VASP 6.6.1, with the potentials In_d, Ga_d_GW, Zn, O and H, at 450 eV, in a periodic amorphous cell of about 72 metal atoms, made self-consistent at the one k-point (¼, ¼, ¼). Each run begins with a rough one in PBEsol, which in a charged cell gives a BRMIX warning, as it starts from neutral atoms. Every run is a single point at a structure that r²SCAN relaxed in our DFT code, in a cell that a learned potential had quenched. A defect's structure is a minimum from a search about one site. It needn't be the lowest there, nor its charge the stable one. The cell has one defect for about 100 O, and a uniform background cancels any charge. Its O are matched to the perfect film's by the least movement, which also names any vacant site, and a distance from the defect is from the nearest of that site and its H. r²SCAN and LAK are meta-GGAs, and HSE06 is a screened hybrid. A shift is a core electron's binding energy, as XPS sees it, less its element's mean in the perfect cell. An initial-state shift has no hole, and is that of the depth of r²SCAN's 1s level, for the metals too. A shift with the hole comes from the cost in total energy of taking an electron from one atom's O 1s, In 3d, Ga 2p or Zn 2p shell and out of the cell, while the valence electrons relax, without spin, and the atoms and the other core electrons are held. That cost less the 1s level's depth is set against its mean over eight O, or two atoms of that metal, drawn at random from the perfect cell, and the difference is added to the initial-state shift. A defect's cell is aligned with the perfect one on the levels of the half of the atoms that lie furthest from the defect. The atoms described are any hydroxyl's O, the nearest metal to any H on metal and, where electrons are trapped, the nearby metal or pair of metals whose spheres gain most s electrons in r²SCAN. Beside an H, those must also match the metals that hold the electrons in our DFT code. If that leaves no O or no metal, the most changed one is added, which is that within 4 Å whose 1s level the defect moves most, up or down. In, Ga and Zn count as bonded to O within 2.65, 2.35 and 2.5 Å, and to H within 2.45, 2.2 and 2.25, and H to O within 1.3. An initial-state shift can have the wrong sign beside a defect: in our first 450 or so defects, r²SCAN's hole added 0.4 to 1.0 eV at a hydroxyl, and took 0.3 to 1.0 eV from a metal with trapped electrons, 0.2 ± 0.1 from a hydride's metal and 0.1 ± 0.2 from an O beside a vacancy. Beside a charged defect that was alone, with no free carriers, the shifts would be roughly 0.2 eV higher for each positive charge and lower for each negative one, which can be 100% of them, and that isn't added. The few drawn atoms leave the zero of the shifts with a hole unsure by about 0.04 eV, or 8% of a shift of 0.5 eV. In five defects' cells, a cutoff of 600 eV or four k-points moved r²SCAN's shifts by at most 0.01 eV, or 2% of their mean size. Between gases, such shifts were within about 5% of those of PySCF with all electrons, though each metal had only two or three gases. No larger cell was tried, and no second code has repeated a film. Against hydroxyls' measured O 1s shifts in eight crystalline hydroxides and oxyhydroxides, r²SCAN's were 14% (0.16 eV) off on average, mostly too small, which passes our bar of 25%. LAK's and HSE06's were 12% off. In amorphous InGaZnO₄, ZnGa₂O₄ and ZnAl₂O₄, seven separations of O 1s from a metal's line, less the same in that metal's own oxide, were 92% (0.23 eV) off in r²SCAN, which misses that bar, though the sources themselves scatter by 0.1 to 0.3 eV. The shifts of metal–metal bonds in GaSe and InSe had the right sign and were 33% too small, but are too few for a test. No shift at a vacancy or a hydride was checked. Sites with no such form, which can be most of them, give no value. Two sites that lead to one form count once, and a quantity is over those that have it in all its methods. The methods share their atoms, so they can agree on a difference that is only the sample's scatter."], "members": [{"member": "In:Ga:Zn = 3:1:1, cooled at 10 K/ps", "note": "Over 32 values, with a standard error of about 0.12. In 12, the form leaves a lasting rearrangement of the film. In 32, the form is of a sort that usually isn't the lowest at this charge. In 1, the form lies over another that a wider search found at its site. In 1, the form relaxes to another structure in HSE06."}, {"member": "In:Ga:Zn = 3:2:1, cooled at 10 K/ps", "note": "Over 32 values, with a standard error of about 0.09. In 1, the form lies over another that a wider search found at its site. In 32, the form is of a sort that usually isn't the lowest at this charge. In 9, the form leaves a lasting rearrangement of the film. In 1, the form relaxes to another structure in HSE06."}]}]}